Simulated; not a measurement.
{"formula": "TlAgMgSe2", "space_group": "Cmme", "property": "spin–orbit splittings at the band edges", "method": {"name": "r²SCAN with spin–orbit coupling", "program": "dft", "known_error": "In our tests on 11 semiconductors with no atom heavier than tellurium, r²SCAN's split-off energies were typically 5% under the measured ones (in Carrier and Wei, arXiv:cond-mat/0403409), while its gaps are usually too narrow, and its spin splittings have had only one test against measurement (Sakano et al., arXiv:1205.3005)."}, "notes": ["The bands, and so the gap, were made self-consistent with spin–orbit coupling, with no atom moved.", "The crystal has an inversion, which with time reversal keeps every level twofold, so no band's spins are split.", "Coordinates of k are in the reciprocal axes of the conventional cell.", "The remaining notes are on the crystal's structure and ground state.", "r²SCAN+rVV10 puts Cu's and Ag's filled d levels too high, so such a compound's gap is typically 0.6 to 1.1 eV too narrow, and can close.", "With spin–orbit coupling a gap in r²SCAN+rVV10 is usually too narrow, so it needn't be nearer the real one than the gap without."], "values": {"r²SCAN_gap_without_the_coupling_eV": 1.46, "r²SCAN_gap_with_the_coupling_eV": 1.33, "valence_top_at": "Γ", "conduction_bottom_at": "near k = (0, 0.46, 0)", "valence_spin_splitting_meV": 0, "valence_spin_splitting_coefficient_α_eV_Å": 0, "conduction_spin_splitting_meV": 0, "conduction_spin_splitting_coefficient_α_eV_Å": 0}, "structure": {"cell": {"a": 6.15, "b": 13.844, "c": 6.171}, "sites": [["Tl", "4g", 0, 0.25, 0.2345], ["Ag", "4c", 0, 0, 0], ["Mg", "4b", 0.25, 0, 0.5], ["Se", "8m", 0, 0.1199, 0.703]], "relaxed_in": "r²SCAN+rVV10", "starting_structure": "a calculated one from the Alexandria database"}, "ground_state": {"method": "r²SCAN+rVV10", "program": "dft", "energy_above_hull_meV_per_atom": 88, "magnetic_order": "none"}, "notes_on_the_results": {"notes": ["Without the coupling, neither edge is a threefold level that lies clear of the other bands, so no split-off energy is given.", "The remaining notes are on the crystal's structure and ground state.", "The crystal's relaxation began in space group P2/c with 10 atoms in the primitive cell, and ended within 0.03 Å of the higher symmetry of space group Cmme."]}, "run_times": {"this_property": ["r²SCAN single point, 2 runs (10 atoms): 13 s (36 k-points) and 18 s (160 k-points) on 4 vCPUs (Intel Xeon).", "r²SCAN single point with band energies (10 atoms, 36 k-points, bands at 103 k-points): 5 s on 16 vCPUs (AMD EPYC).", "r²SCAN single point with band energies, 2 runs (10 atoms, 36 k-points): 15 s (bands at 25 k-points) and 19 s (bands at 30 k-points) on 4 vCPUs (Intel Xeon).", "r²SCAN+SOC single point with band energies (10 atoms, 36 k-points, with a search for the band edges over many further k-points): 18 s on 16 vCPUs (Intel Xeon).", "Together these used 10 vCPU-minutes."]}}